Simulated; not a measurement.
{"formula": "LiNpTiS4", "space_group": "Imma", "property": "Mössbauer parameters", "of": {"nucleus": "237Np"}, "method": {"name": "r²SCAN", "program": "dft", "known_error": "In our tests its isomer shifts missed 6 measured ones by 6 mm/s on average, of a range of 92."}, "notes": ["The parameters are for atoms at rest. They are calculated with harder PAW data than usual. Velocities are for the γ ray of 59.54 keV. The coupling is eQVzz, for the ground level's tabulated quadrupole moment Q of +3886 mb (Stone, IAEA, INDC(NDS)-0833, 2021).", "The isomer shift is against NpAl₂, from the density at the nucleus by a straight line that is fitted to the measured shifts of 6 sites. So few sites, of which only one is in a metal, make the known error itself unsure. The one of Np(VI) was missed by 16 mm/s when it was left out of the fit. We haven't compared this nucleus's calculated couplings with measured ones.", "Spin–orbit coupling is left out, which can move the gradients at and beside Np. In our tests it moved some heavy elements' by next to nothing, and Bi's in Bi₂Se₃ by over half.", "The gradients are those of the magnetic state, whose order, uneven filling of the orbitals or slight distortion can give a site a gradient or an asymmetry that the structure's symmetry forbids.", "The remaining notes are on the crystal's structure and ground state.", "A partly filled 5f shell has several states in r²SCAN, and a calculation can end in one that is up to 0.1 eV per atom above the lowest, with another gap and another ranking of the magnetic orders.", "The ground state's moments on neptunium are the spins alone, without the orbital moments that spin–orbit coupling brings. The real moments on neptunium, and their order, may be quite different, or they may vanish.", "r²SCAN puts the filled 5f levels of neptunium too high and the empty ones too low, which can close a gap, and then makes its magnetic order unreliable.", "Without a U, r²SCAN can turn an insulating sulfide or selenide with moments into a metal, as r²SCAN did GaV₄S₈ in our tests, though most such metals had no gap in HSE06 either.", "r²SCAN can give a metal moments that are too large, or that the real one lacks, and can choose the wrong order."], "values": {"sites": {"Np": {"isomer_shift_mm_per_s": 9, "quadrupole_coupling_mm_per_s": null}}}, "structure": {"cell": {"a": 7.211, "b": 8.009, "c": 10.732}, "sites": [["Li", "4e", 0, 0.25, 0.6328], ["Np", "4a", 0, 0, 0], ["Ti", "4c", 0.25, 0.25, 0.25], ["S", "8h", 0, 0.0358, 0.2537], ["S", "8i", 0.2538, 0.25, 0.0207]], "relaxed_in": "r²SCAN", "starting_structure": "a calculated one from the Alexandria database"}, "ground_state": {"method": "r²SCAN", "program": "dft", "energy_above_hull_meV_per_atom": 52, "magnetic_order": "ferromagnetic"}, "notes_on_the_results": {"notes": ["At Np the calculation gives a quadrupole coupling eQVzz of −37.75 mm/s, from Vzz = −19.3 at 48° to its shortest bond (to S) and η = 0.35, with Vzz in 10²¹ V/m².", "No quadrupole coupling is given as a value, since the f shell may be partly filled, and this calculation can't be relied on for which of its orbitals are filled.", "No hyperfine field is given, since at Np it usually comes mostly from the 5f electrons' orbital moment, which needs spin–orbit coupling.", "The remaining notes are on the crystal's structure and ground state.", "Spin–orbit coupling takes the ground state's density of states at the Fermi level from 0.26 to 0.34 per eV per atom."]}, "run_times": {"this_property": ["r²SCAN single point with electric field gradients, 2 runs (14 atoms, spin-polarised, 800 eV cutoff): 2.8 min (288 k-points) and 4.9 min (576 k-points) on 16 vCPUs (Intel Xeon)."]}}